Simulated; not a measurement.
{"property": "core-level binding energies and their shifts (XPS)", "surface": "hydroxylated monoclinic HfO₂(-111), with 2.3 terminal OH and 2.3 bridging OH per nm²", "species": "SiMe3(NMe2) ((dimethylamino)trimethylsilane), adsorbed whole. Its N is bonded to 1 Hf of the surface.", "structure_from": "r²SCAN+rVV10 in our DFT code relaxed it, after a search with a learned potential. It's the lowest structure found in which the adsorbate stays whole, and its reactions, which may lead lower, weren't searched for. In that functional it lies at -1.25 eV from the clean slab and the free adsorbate.", "series": ["Core levels after adsorption of trimethylsilyl compounds, Me3SiX, on hydroxylated monoclinic HfO₂(-111), with 2.3 terminal OH and 2.3 bridging OH per nm², changing the group X", "Core levels after adsorption of SiMe3(NMe2) on hydroxylated crystalline oxides, changing the oxide", "Core levels after adsorption of SiMe3(NMe2) on hydroxylated HfO₂, changing its form and face", "Core levels after adsorption of SiMe3(NMe2) on the metals, nitrides and oxides that meet in selective deposition, changing the surface", "Core levels after adsorption of SiMe3(NMe2) on monoclinic HfO₂(-111), changing how the surface is ended"], "slab": "The slab was cut from the bulk crystal, with 3 trilayers, of which the lowest is held. Water was split on it, at places that were sought with the learned potential PET-MAD and ranked in r²SCAN+rVV10. Its back has the same ending, which is held too. Here its cell has 27 H, 78 O, 36 Hf, Si, 5 C and N in all, on 1.31 nm², which makes 0.76 of the added species per nm². A terminal OH can lean over to bridge two Hf at almost no change of energy, so an adsorbate can move it. On the like face of ZrO₂ every OH is bridging.", "definition": "A binding energy is the energy that takes one electron out of that atom's core shell, with the other electrons relaxed and the nuclei held, as in the main line of an X-ray photoelectron spectrum (XPS). It counts from the clean face's vacuum level, with the substrate's own lines held where they are on the clean face, as spectra are aligned in practice. A measured spectrum counts from the sample's Fermi level, and so lies several eV lower, so it's the distances between the lines here, the substrate's included, that compare with one. A shift is this line less the other, so that a positive one is a higher binding energy. Its initial-state part is the change in the depth of the shell's Kohn–Sham level without a hole, and its final-state part is the rest, which is negative where the hole is better screened. Satellites, multiplets and vibrations are left out.", "method": "Plane-wave PAW DFT in VASP 6.6.1, in r²SCAN, HSE06 and PBEsol, all on that one structure, with a cutoff of 450 eV, real-space projectors, Gaussian smearing of 0.05 eV, the Γ point, and the Coulomb kernel cut off across the vacuum. The PAW files are H, O, Hf_sv_GW, Si_GW, C and N_GW. Each energy is the difference of two self-consistent total energies, with and without the hole (ΔSCF). The hole is spherical and has no spin, and the rest of the core is frozen. The runs have no spin. The electron leaves the slab. Our own classical correction turns the thin slab, with a hole in every cell, into a thick solid with one hole. It treats the hole as a charge in a layered dielectric (after Komsa and Pasquarello, Phys. Rev. Lett. 110, 095505, 2013), whose permittivity is the slab's own answer to a field in r²SCAN. With a hole the bands' fillings are held, with few or no empty bands, so VASP's warnings of too few bands and of their order are expected. The energy is minimised until a step gains under 3 meV, or for at most 16 steps (twice, if those still gain over 30), in PBEsol from the ground state's orbitals, and then in each other functional from the last one's. That aims at the state which grows out of the ground state, though where the hole pulls an empty level down, electrons can drift into it. Charges are Bader's, from critic2, and count the hole's own. They're only a rough guide to a shift, since a hole makes its atom's basin swell, and the border between two atoms of one element moves easily. So a species' gain of Bader electrons overstates what the hole draws from the slab, most of all where its atom is bonded to the surface. A bond here is a distance within about 0.4 Å of the sum of two covalent radii.", "scale": "The calculation gives only differences, so each functional is made to match one measured line of each element, which no shift depends on: Si 2p3/2 at 107.1 eV in SiH4 gas (our estimate from the 107.3 eV that Ozaki et al., 2016 give for Si 2p, which we take for the doublet's centre); N 1s at 405.52 eV in NH3 gas (as given by Jana and Herbert, 2023); C 1s at 290.84 eV in CH4 gas (as given by Wang and Chong, 2025); Hf 4f7/2 at 14.2 eV from the Fermi level in hafnium (as given by the X-Ray Data Booklet), with HSE06 made to match r²SCAN on HfCl4 gas instead; O 1s at 539.9 eV in H2O gas (as given by Ozaki et al., 2016). ", "known_errors": "Our lab check was on OH, water and small molecules on oxides, half of them on TiO₂. r²SCAN missed 14 measured shifts between two lines of one element in one sample by 0.30 eV on average, or 11% of their mean size (HSE06 by 0.31 eV and PBEsol by 0.29 eV), and by 1.1 at most, and had the right sign in 14 of the 14 of 0.2 eV or more. It missed 4 distances between lines of unlike elements by 0.34 eV on average, or 0.16% (HSE06 by 0.26 eV and PBEsol by 0.53 eV), and by 0.5 at most. That met our own marks. It had no case like this one, with such a species on this sort of substrate, so these values' errors may be larger. A transition metal's own line in a compound is less sure: r²SCAN missed 6 measured shifts of Ti, Cr, Fe and Co between gases by 0.45 eV on average, or 18% (HSE06 by 0.30 eV). The scale of Hf is set in a metallic crystal, and carries over to other materials less well. On such scales r²SCAN's binding energies of gases were off from measurements by -0.1 to +0.1 eV for Sn, -1.2 to -0.3 eV for Ti, -1.1 to -0.3 eV for Cr, +0.3 to +0.4 eV for Fe and +0.2 to +0.9 eV for Co (at most 0.3%), and no other element was tested. A distance between such a line and another element's has that error too, and shifts between like compounds should be surer. On the molecules by which we chose the PAW files, r²SCAN's shifts differed on average from those of all-electron PySCF, whose whole core relaxes, by 0.18 eV for Si (7%; 6 molecules; 0.11 eV in the final-state part alone), 0.04 eV for N (1%; 8 molecules; 0.02 eV in the final-state part alone), 0.05 eV for C (1%; 10 molecules; 0.03 eV in the final-state part alone), 0.04 eV for Hf (2%; 3 molecules; 0.25 eV in the final-state part alone) and 0.03 eV for O (2%; 8 molecules; 0.05 eV in the final-state part alone). In tests on a few insulators and semiconductors, a line moved by 0.03 eV on average and 0.16 at most with the holes twice as far apart, at the same coverage (21 holes, in PBEsol); by 0.03 eV on average and 0.10 at most with a thicker slab (9 holes, in PBEsol); by 0.01 eV on average and 0.08 at most with a finer k-mesh (15 holes, in PBEsol); by 0.03 eV on average and 0.13 at most with a cutoff of 600 eV and exact projectors (9 holes, in r²SCAN). Between our thin slabs of one compound, the distance of the substrate's own lines from each other varies by up to about 0.4 eV (0.7 in SrTiO₃). No shift of a surface species from a free molecule was checked against measurements, and such a one also has the error of the face's vacuum level. The lines are for this coverage, and include the field of the species in the other cells. In three PBEsol tests outside metals, a quarter of the coverage moved a line by 0.14 to 0.37 eV, or 14 to 27% of the species' change to the vacuum level. A line also depends on its structure: bonds 0.02 Å shorter moved one molecule's Hf 4f by 0.22 eV.", "substrate": {"about": "Its own lines are of a hole on one atom near the clean slab's middle, which is only 5 Å under its outermost atoms, moved by their initial-state shifts to the mean of that element's atoms there.", "binding_energy_eV": {"Hf 4f7/2": {"r²SCAN": 21.33, "HSE06": 21.31, "PBEsol": 20.97}, "O 1s": {"r²SCAN": 535.2, "HSE06": 535.2, "PBEsol": 535.35}}, "standard_deviation_of_those_atoms'_levels_in_r²SCAN_eV": {"Hf": 0.05, "O": 0.21}, "electronic_permittivity_in_the_slab's_middle_in_r²SCAN": 4.5, "change_of_the_vacuum_level_from_the_clean_face's_in_r²SCAN_eV": -0.56}, "lines": [{"line": "Si 2p3/2", "atom": "Si1", "which_is": "Si in SiMe3(NMe2), bonded to N and 3 C", "atoms_like_it_with_itself": 1, "bond_lengths_ang": {"N": [1.83], "C": [1.86, 1.87, 1.88]}, "height_over_the_clean_face's_outermost_heavy_atom_ang": 2.0, "binding_energy_eV": {"r²SCAN": 105.92, "HSE06": 105.95, "PBEsol": 105.87}, "shifts": [{"from": "free SiMe3(NMe2)'s Si bonded to N and 3 C", "eV": {"r²SCAN": 0.06, "HSE06": 0.07, "PBEsol": 0.01}, "initial-state_part_in_r²SCAN_eV": 1.1, "final-state_part_in_r²SCAN_eV": -1.04}], "in_r²SCAN": {"bader_charge_without_and_with_the_hole_e": [2.83, 2.0], "species'_gain_of_bader_electrons_with_the_hole": 0.11, "correction_for_the_hole's_images_already_included_eV": 2.9}}, {"line": "N 1s", "atom": "N2", "which_is": "N in SiMe3(NMe2), bonded to 2 C and Si, and to Hf of the surface", "atoms_like_it_with_itself": 1, "bond_lengths_ang": {"C": [1.49, 1.49], "Si": [1.83], "surface Hf": [2.52]}, "height_over_the_clean_face's_outermost_heavy_atom_ang": 1.0, "binding_energy_eV": {"r²SCAN": 404.13, "HSE06": 404.21, "PBEsol": 404.23}, "shifts": [{"from": "free SiMe3(NMe2)'s N bonded to 2 C and Si", "eV": {"r²SCAN": 0.4, "HSE06": 0.44, "PBEsol": 0.35}, "initial-state_part_in_r²SCAN_eV": 1.83, "final-state_part_in_r²SCAN_eV": -1.43}], "in_r²SCAN": {"bader_charge_without_and_with_the_hole_e": [-1.46, -1.3], "species'_gain_of_bader_electrons_with_the_hole": 0.16, "correction_for_the_hole's_images_already_included_eV": 2.78}}, {"line": "C 1s", "atom": "C3", "which_is": "C in SiMe3(NMe2), bonded to 3 H and N", "atoms_like_it_with_itself": 2, "bond_lengths_ang": {"H": [1.09, 1.09, 1.1], "N": [1.49]}, "height_over_the_clean_face's_outermost_heavy_atom_ang": 1.4, "binding_energy_eV": {"r²SCAN": 290.48, "HSE06": 290.52, "PBEsol": 290.42}, "shifts": [{"from": "free SiMe3(NMe2)'s C bonded to 3 H and N", "eV": {"r²SCAN": -0.68, "HSE06": -0.65, "PBEsol": -0.73}, "initial-state_part_in_r²SCAN_eV": 0.63, "final-state_part_in_r²SCAN_eV": -1.31}], "in_r²SCAN": {"bader_charge_without_and_with_the_hole_e": [0.22, -0.82], "species'_gain_of_bader_electrons_with_the_hole": 0.13, "correction_for_the_hole's_images_already_included_eV": 2.78}}, {"line": "C 1s", "atom": "C4", "which_is": "C in SiMe3(NMe2), bonded to 3 H and Si", "atoms_like_it_with_itself": 3, "bond_lengths_ang": {"H": [1.09, 1.09, 1.09], "Si": [1.88]}, "height_over_the_clean_face's_outermost_heavy_atom_ang": 3.7, "binding_energy_eV": {"r²SCAN": 289.55, "HSE06": 289.58, "PBEsol": 289.56}, "shifts": [{"from": "free SiMe3(NMe2)'s C bonded to 3 H and Si", "eV": {"r²SCAN": -0.13, "HSE06": -0.12, "PBEsol": -0.18}, "initial-state_part_in_r²SCAN_eV": 0.74, "final-state_part_in_r²SCAN_eV": -0.87}], "in_r²SCAN": {"bader_charge_without_and_with_the_hole_e": [-0.75, -1.38], "species'_gain_of_bader_electrons_with_the_hole": 0.09, "range_of_the_like_atoms'_initial-state_shifts_from_this_one_eV": [-0.12, 0.03], "correction_for_the_hole's_images_already_included_eV": 3.11}}, {"line": "Hf 4f7/2", "atom": "Hf5", "which_is": "surface Hf bonded to 6 O, and to N of the species", "atoms_like_it_with_itself": 1, "bond_lengths_ang": {"O": [2.07, 2.1, 2.16, 2.17, 2.17, 2.22], "species N": [2.52]}, "height_over_the_clean_face's_outermost_heavy_atom_ang": -1.5, "binding_energy_eV": {"r²SCAN": 21.54, "HSE06": 21.55, "PBEsol": 21.16}, "shifts": [{"from": "the substrate's own line", "eV": {"r²SCAN": 0.21, "HSE06": 0.24, "PBEsol": 0.19}, "initial-state_part_in_r²SCAN_eV": 0.2, "final-state_part_in_r²SCAN_eV": 0.01}], "in_r²SCAN": {"bader_charge_without_and_with_the_hole_e": [2.66, 2.78], "correction_for_the_hole's_images_already_included_eV": 2.44}}], "agreement_of_the_functionals": {"shifts_whose_sign_they_agree_on": 4, "shifts_whose_sign_they_disagree_on": 0, "other_shifts_within_0.1_eV_of_zero_in_one_or_more": 1, "their_mean_span": "0.07 eV, or 23% of the shifts' mean size"}, "clean_face's_top_atoms'_binding_energies_in_r²SCAN_eV": ["Hf bonded to 7 O, 1.9 Å deep: 21.28", "Hf bonded to 7 O, 2.2 Å deep: 21.59", "Hf bonded to 6 O, 1.9 Å deep: 21.52"], "structure": {"about": "In Å, with z along the outward normal. The atoms with lines are numbered, and the rest of the species and the slab's nearest atoms follow.", "cell_ang": [[11.87, 0.0, 0.0], [-4.945, 11.033, 0.0], [0.0, 0.0, 26.0]], "atoms": ["Si1 0.00 0.00 0.00", "N2 -0.74 1.31 -1.05", "C3 -0.15 2.61 -0.61", "C4 -0.88 0.07 1.66", "Hf5 -0.41 1.14 -3.54", "H -1.93 -0.24 1.59", "H -0.38 -0.63 2.33", "H -0.85 1.05 2.13", "C -0.21 -1.73 -0.65", "H 0.22 -2.41 0.10", "H 0.36 -1.87 -1.57", "H -1.25 -2.05 -0.79", "C 1.81 0.29 0.34", "H 2.45 -0.08 -0.45", "H 2.06 -0.25 1.26", "H 2.06 1.34 0.52", "C -2.20 1.41 -0.75", "H -2.71 0.47 -0.91", "H -2.65 2.17 -1.39", "H -2.36 1.73 0.29", "H 0.88 2.71 -0.96", "H -0.18 2.71 0.48", "H -0.76 3.42 -1.03", "H -2.87 -1.33 -1.63", "O 0.86 2.73 -3.91", "O 0.58 0.21 -5.13", "O 2.69 2.65 -2.01", "O 1.40 0.35 -2.67", "O -2.18 1.19 -4.80", "O -1.35 -0.80 -3.36", "O -1.49 3.06 -3.23", "H 1.93 1.09 -2.28", "O -3.70 -1.15 -2.07", "O 1.11 -2.25 -3.76", "H 3.55 2.59 -1.57", "O -4.31 4.05 -2.66", "Hf -0.90 -2.81 -3.95", "H -3.79 4.80 -2.27", "Hf -3.27 3.01 -4.27", "O -4.48 1.42 -3.73", "Hf -0.23 4.56 -3.96", "O -3.03 6.36 -2.03", "Hf -3.40 -0.42 -3.99", "O 4.14 -0.68 -3.19", "H -2.22 6.32 -1.51", "Hf 2.33 -0.66 -4.27", "O -2.13 -4.36 -3.18"]}, "run_times": ["the ground state of a slab in VASP, in PBEsol and then r²SCAN and then HSE06, with its answer to a field (148 atoms): 4,680 s on 16 vCPUs (AMD EPYC).", "a core hole of a slab in VASP, in PBEsol and then r²SCAN and then HSE06, 5 runs (148 atoms): 1,762 to 3,887 s each on 16 vCPUs (AMD EPYC, Intel Xeon)."]}